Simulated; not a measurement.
{"material": "K₀.₅Ag₀.₅Nb₀.₅Sb₀.₅O₃/KNbO₃ on KNbO₃(001)", "family": "junctions of perovskite oxides", "design": {"substrate": "KNbO3", "face": "001", "first": "K0.5Ag0.5Nb0.5Sb0.5O3", "second": "KNbO3"}, "junction": "K₀.₅Ag₀.₅Nb₀.₅Sb₀.₅O₃/KNbO₃ on KNbO₃(001)", "structure": "perovskite", "substrate": "KNbO₃", "face": "(001)", "method": {"program": "dft", "version": "0.2.0 for most permittivities and relaxations of superlattices", "settings": "PAW at 520 eV. Each layer is relaxed in r²SCAN as a strained bulk crystal. Its band edges are those of a dielectric-dependent hybrid, which is PBE0 with its share of exact exchange set once to the inverse of the layer's electronic permittivity in r²SCAN. r²SCAN adds the shifts from a finer k-mesh and from spin–orbit coupling. The potentials at the atoms of an r²SCAN superlattice line up the two layers, whose middles are held while the interfaces relax, and the barriers are the mean of its two interfaces'."}, "check_against_measurements": {"summary": "The barrier for holes was compared with five measured junctions (Schafranek et al., 2011; Treske et al., 2015; Baniecki et al., 2017; Kim et al., 2019; Hoffmann et al., 2026), which are too few for a verdict. Two of the five are photoemission values that their authors think 0.3 and 0.4 eV too small, and two more junctions were left out since laboratories disagree. Its mean error was 0.58 eV in a value, more than the measured values' mean size of 0.34 eV, and 0.43 eV in a change between two junctions, which beats predicting no change (0.73 eV) only through one of the five. Two barriers calculated as 1.1 eV were measured as 0.16 and 0.30 eV, and one calculated as −0.54 eV as 0.15 eV. HSE06, which hadn't been chosen beforehand, did better on the same five, with 0.37 eV in a value and 0.16 eV in a change. The barrier for electrons did worse than predicting no change, with a mean error of 1.2 eV on six junctions, whose values were derived from valence offsets and gaps, or from tunnelling fits that their authors call underestimates (Kim et al., 2017 and 2019; Cho et al., 2021). Alloys and the gaps are unchecked.", "properties": {"barrier for holes": {"bar": "missed, with too few cases, an error in a change of 0.43 eV, against a bar of 0.35 and 0.73 for predicting no change, and an error in a value of 0.58 eV, against a bar of 0.17", "least_change_taken_as_resolved": "0.75 eV"}}, "failed": {"barrier for electrons": "an error in a change of 0.83 eV, against a bar of 0.13 and 0.27 for predicting no change"}}, "warnings": "An alloy is one small ordered cell, the interfaces are undoped, and the atoms don't vibrate. Whether a layer could be grown, or would relax its strain, separate or take another structure, is untested. Each bulk layer keeps a centre of inversion, so a ferroelectric is calculated unpolarised. The superlattice's free planes can polarise. In five junctions with a titanate, barring their moves in the plane changed the r²SCAN line-up by up to 0.05 eV. Relaxed in the DFT code's r²SCAN, eleven alloys' lattice constants lay from 0.1% below to 0.8% above the interpolated ones, so an alloy's strains can be out by that much. Two B cations in equal amounts are in rock-salt order, whose gap may be far from a random alloy's. The layers share an AO plane at one interface and a BO₂ plane at the other, and the barriers are the mean of the two. Those planes leave no charge even where the cations' valences differ, so any electron gas is left out.", "definitions": "The barrier for electrons is the second layer's conduction edge less the first's, and that for holes is the first's valence edge less the second's. Of the four methods, the last is the result, and the only one that the check against measurements speaks of. The substrate only sets the lattice in the plane. Strain is positive under tension, against a lattice that in an alloy is interpolated linearly between calculated ones.", "barriers_from_the_first_layer_into_the_second_eV": {"r²SCAN": {"electrons": -0.974, "holes": 0.125}, "HSE06": {"electrons": -1.036, "holes": 0.034}, "dielectric-dependent hybrid": {"electrons": -1.085, "holes": -0.132}, "that hybrid with spin–orbit coupling": {"electrons": -1.127, "holes": -0.116}}, "calculated_alignment": "straddling (type I)", "layers": [{"material": "K₀.₅Ag₀.₅Nb₀.₅Sb₀.₅O₃", "is_an_ordered_model_of_an_alloy": true, "strains_along_the_cell_vectors_in_the_plane_percent": [1.22, 1.22], "principal_strains_in_the_plane_percent": [1.22, 1.22], "strain_along_the_growth_percent": -0.15, "mean_bonds_A": {"Nb–O": 1.991, "Sb–O": 1.987}, "mean_B_O_B_angles_degrees": {"in the plane": 179.8, "across the plane": 180.0}, "electronic_permittivity_r2scan": 4.89, "share_of_exact_exchange": 0.205, "orbitals_of_the_edges_r2scan": {"valence": {"O 2p": 0.796, "Ag 4d": 0.201}, "conduction": {"O 2s": 0.21, "O 2p": 0.123, "Nb 4d": 0.33, "Sb 5s": 0.331}}, "gap_eV": {"r²SCAN": 2.796, "HSE06": 3.83, "dielectric-dependent hybrid": 4.152, "that hybrid with spin–orbit coupling": 4.132}, "structure_before_relaxing_A": {"symbols": ["O", "O", "O", "O", "O", "O", "O", "O", "O", "O", "O", "O", "Nb", "Sb", "Sb", "Nb", "K", "Ag", "K", "Ag"], "cell": [[5.652, 0.0, 0.0], [0.0, 5.652, 0.0], [0.0, 0.0, 7.838863]], "positions": [[1.2717, 1.5543, -0.195996], [4.0977, 1.2717, 0.195996], [1.5543, 4.3803, -0.195996], [4.3803, 4.0977, 0.195996], [0.282565, 0.0, 1.959716], [2.543435, 2.826, 1.959716], [1.2717, 1.5543, 4.115427], [4.0977, 1.2717, 3.723436], [1.5543, 4.3803, 4.115427], [4.3803, 4.0977, 3.723436], [-0.282565, 0.0, 5.879148], [3.108565, 2.826, 5.879148], [0.0, 0.0, 0.0], [2.826, 2.826, 0.0], [0.0, 0.0, 3.919432], [2.826, 2.826, 3.919432], [2.826, 0.0, 1.959716], [0.0, 2.826, 1.959716], [2.826, 0.0, 5.879148], [0.0, 2.826, 5.879148]]}, "structure_after_relaxing_A": {"symbols": ["O", "O", "O", "O", "O", "O", "O", "O", "O", "O", "O", "O", "Nb", "Sb", "Sb", "Nb", "K", "Ag", "K", "Ag"], "cell": [[5.652, 0.0, 0.0], [0.0, 5.652, 0.0], [-3.3e-05, -8e-06, 7.884246]], "positions": [[1.412031, 1.416965, 7.88367], [4.24003, 1.417072, 0.000334], [1.411938, 4.23492, 7.883913], [4.239937, 4.235027, 0.000576], [0.000537, 0.000197, 1.972402], [2.825211, 2.825856, 1.969722], [1.409157, 1.41379, 3.942703], [4.243203, 1.414165, 3.941785], [1.408764, 4.237827, 3.942461], [4.24281, 4.238202, 3.941544], [5.65143, -0.000206, 5.911845], [2.826756, 2.826136, 5.914525], [-0.0, 0.0, -0.0], [2.826, 2.826, -0.0], [-1.6e-05, -4e-06, 3.942123], [2.825984, 2.825996, 3.942123], [2.825975, 2.6e-05, 1.971046], [-7.8e-05, 2.82606, 1.971031], [2.825992, -3.4e-05, 5.9132], [4.5e-05, 2.825932, 5.913215]]}}, {"material": "KNbO₃", "is_an_ordered_model_of_an_alloy": false, "strains_along_the_cell_vectors_in_the_plane_percent": [0.0, 0.0], "principal_strains_in_the_plane_percent": [0.0, 0.0], "strain_along_the_growth_percent": 0.0, "mean_bonds_A": {"Nb–O": 1.998}, "mean_B_O_B_angles_degrees": {"in the plane": 180.0, "across the plane": 180.0}, "electronic_permittivity_r2scan": 5.73, "share_of_exact_exchange": 0.174, "orbitals_of_the_edges_r2scan": {"valence": {"O 2p": 1.0}, "conduction": {"Nb 4d": 1.0}}, "gap_eV": {"r²SCAN": 1.947, "HSE06": 2.828, "dielectric-dependent hybrid": 2.934, "that hybrid with spin–orbit coupling": 2.889}, "structure_before_relaxing_A": {"symbols": ["O", "O", "O", "O", "O", "O", "O", "O", "O", "O", "O", "O", "Nb", "Nb", "Nb", "Nb", "K", "K", "K", "K"], "cell": [[5.652, 0.0, 0.0], [0.0, 5.652, 0.0], [0.0, 0.0, 7.992]], "positions": [[1.2717, 1.5543, -0.199828], [4.0977, 1.2717, 0.199828], [1.5543, 4.3803, -0.199828], [4.3803, 4.0977, 0.199828], [0.28256, 0.0, 1.998], [2.54344, 2.826, 1.998], [1.2717, 1.5543, 4.195828], [4.0977, 1.2717, 3.796172], [1.5543, 4.3803, 4.195828], [4.3803, 4.0977, 3.796172], [-0.28256, 0.0, 5.994], [3.10856, 2.826, 5.994], [0.0, 0.0, 0.0], [2.826, 2.826, 0.0], [0.0, 0.0, 3.996], [2.826, 2.826, 3.996], [2.826, 0.0, 1.998], [0.0, 2.826, 1.998], [2.826, 0.0, 5.994], [0.0, 2.826, 5.994]]}, "structure_after_relaxing_A": {"symbols": ["O", "O", "O", "O", "O", "O", "O", "O", "O", "O", "O", "O", "Nb", "Nb", "Nb", "Nb", "K", "K", "K", "K"], "cell": [[5.652, 0.0, 0.0], [0.0, 5.652, 0.0], [0.0, 0.0, 7.992261]], "positions": [[1.413109, 1.412932, 7.992041], [4.239109, 1.413068, 0.00022], [1.412891, 4.238932, 7.992041], [4.238891, 4.239068, 0.00022], [-0.000508, -0.000347, 1.998065], [2.826508, 2.825653, 1.998065], [1.413109, 1.412932, 3.99635], [4.239109, 1.413068, 3.99591], [1.412891, 4.238932, 3.99635], [4.238891, 4.239068, 3.99591], [5.652508, 0.000347, 5.994196], [2.825492, 2.826347, 5.994196], [0.0, -0.0, 0.0], [2.826, 2.826, 0.0], [0.0, -0.0, 3.99613], [2.826, 2.826, 3.99613], [2.825328, -0.000307, 1.998065], [0.000672, 2.825693, 1.998065], [2.826672, 0.000307, 5.994196], [-0.000672, 2.826307, 5.994196]]}}], "superlattice": {"thicknesses_A": {"K₀.₅Ag₀.₅Nb₀.₅Sb₀.₅O₃": 21.7, "KNbO₃": 26.0}, "atoms_held": [1, 3, 6, 8, 11, 14, 17, 20, 23, 26, 29, 31, 34, 36, 39, 42, 45, 48, 51, 53, 56, 59, 63, 66, 70, 73, 76, 79, 82, 85, 89, 92, 95, 98, 102, 105, 108, 111, 115, 118], "structure_before_relaxing_A": {"symbols": ["O", "O", "O", "O", "O", "O", "O", "O", "O", "O", "O", "O", "O", "O", "O", "O", "O", "O", "O", "O", "O", "O", "O", "O", "O", "O", "O", "O", "O", "O", "O", "O", "O", "Nb", "Nb", "Nb", "Sb", "Sb", "Sb", "Sb", "Sb", "Nb", "Nb", "Nb", "K", "K", "K", "Ag", "Ag", "Ag", "K", "K", "Ag", "Ag", "Ag", "O", "O", "O", "O", "O", "O", "O", "O", "O", "O", "O", "O", "O", "O", "O", "O", "O", "O", "O", "O", "O", "O", "O", "O", "O", "O", "O", "O", "O", "O", "O", "O", "O", "O", "O", "O", "O", "O", "O", "Nb", "Nb", "Nb", "Nb", "Nb", "Nb", "Nb", "Nb", "Nb", "Nb", "Nb", "Nb", "Nb", "K", "K", "K", "K", "K", "K", "K", "K", "K", "K", "K", "K", "K"], "cell": [[5.652, 0.0, 0.0], [0.0, 5.652, 0.0], [-9.1e-05, -2.2e-05, 47.656525]], "positions": [[1.411973, 1.416951, 47.655949], [1.412031, 1.416965, 7.88367], [1.411998, 1.416957, 15.767916], [4.239997, 1.417064, 7.88458], [4.239964, 1.417056, 15.768826], [1.41188, 4.234906, 47.656192], [1.411938, 4.23492, 7.883913], [1.411905, 4.234912, 15.768159], [4.239904, 4.235019, 7.884822], [4.239871, 4.235011, 15.769068], [0.000537, 0.000197, 1.972402], [0.000504, 0.000189, 9.856648], [0.000471, 0.000181, 17.740894], [2.825211, 2.825856, 1.969722], [2.825178, 2.825848, 9.853968], [2.825145, 2.82584, 17.738214], [1.409157, 1.41379, 3.942703], [1.409124, 1.413782, 11.826949], [1.409091, 1.413774, 19.711195], [4.243203, 1.414165, 3.941785], [4.24317, 1.414157, 11.826031], [4.243137, 1.414149, 19.710277], [1.408764, 4.237827, 3.942461], [1.408731, 4.237819, 11.826707], [1.408698, 4.237811, 19.710953], [4.24281, 4.238202, 3.941544], [4.242777, 4.238194, 11.82579], [4.242744, 4.238186, 19.710036], [5.65143, 5.651794, 5.911845], [5.651397, 5.651786, 13.796091], [2.826756, 2.826136, 5.914525], [2.826723, 2.826128, 13.798771], [2.82669, 2.82612, 21.683017], [-0.0, 0.0, -0.0], [5.651967, 5.651992, 7.884246], [5.651934, 5.651984, 15.768492], [2.825967, 2.825992, 7.884246], [2.825934, 2.825984, 15.768492], [5.651984, 5.651996, 3.942123], [5.651951, 5.651988, 11.826369], [5.651918, 5.65198, 19.710615], [2.825984, 2.825996, 3.942123], [2.825951, 2.825988, 11.826369], [2.825918, 2.82598, 19.710615], [2.825975, 2.6e-05, 1.971046], [2.825942, 1.8e-05, 9.855292], [2.825909, 1e-05, 17.739538], [5.651922, 2.82606, 1.971031], [5.651889, 2.826052, 9.855277], [5.651856, 2.826044, 17.739523], [2.825992, 5.651966, 5.9132], [2.825959, 5.651958, 13.797446], [4.5e-05, 2.825932, 5.913215], [1.2e-05, 2.825924, 13.797461], [-2.1e-05, 2.825916, 21.681707], [1.413018, 1.41291, 23.679522], [1.413018, 1.41291, 31.671783], [1.413018, 1.41291, 39.664044], [4.239018, 1.413046, 23.679962], [4.239018, 1.413046, 31.672223], [4.239018, 1.413046, 39.664484], [4.239109, 1.413068, 0.00022], [1.4128, 4.23891, 23.679522], [1.4128, 4.23891, 31.671783], [1.4128, 4.23891, 39.664044], [4.2388, 4.239046, 23.679962], [4.2388, 4.239046, 31.672223], [4.2388, 4.239046, 39.664484], [4.238891, 4.239068, 0.00022], [5.651401, 5.651631, 25.677807], [5.651401, 5.651631, 33.670068], [5.651401, 5.651631, 41.662329], [2.826417, 2.825631, 25.677807], [2.826417, 2.825631, 33.670068], [2.826417, 2.825631, 41.662329], [1.413018, 1.41291, 27.676092], [1.413018, 1.41291, 35.668353], [1.413018, 1.41291, 43.660614], [4.239018, 1.413046, 27.675652], [4.239018, 1.413046, 35.667913], [4.239018, 1.413046, 43.660174], [1.4128, 4.23891, 27.676092], [1.4128, 4.23891, 35.668353], [1.4128, 4.23891, 43.660614], [4.2388, 4.239046, 27.675652], [4.2388, 4.239046, 35.667913], [4.2388, 4.239046, 43.660174], [0.000417, 0.000325, 21.681677], [0.000417, 0.000325, 29.673938], [0.000417, 0.000325, 37.666199], [0.000417, 0.000325, 45.65846], [2.825401, 2.826325, 29.673938], [2.825401, 2.826325, 37.666199], [2.825401, 2.826325, 45.65846], [5.651909, 5.651978, 23.679742], [5.651909, 5.651978, 31.672003], [5.651909, 5.651978, 39.664264], [2.825909, 2.825978, 23.679742], [2.825909, 2.825978, 31.672003], [2.825909, 2.825978, 39.664264], [2.826, 2.826, 0.0], [5.651909, 5.651978, 27.675872], [5.651909, 5.651978, 35.668133], [5.651909, 5.651978, 43.660394], [2.825909, 2.825978, 27.675872], [2.825909, 2.825978, 35.668133], [2.825909, 2.825978, 43.660394], [2.825237, 5.651671, 25.677807], [2.825237, 5.651671, 33.670068], [2.825237, 5.651671, 41.662329], [0.000581, 2.825671, 25.677807], [0.000581, 2.825671, 33.670068], [0.000581, 2.825671, 41.662329], [2.826581, 0.000285, 21.681677], [2.826581, 0.000285, 29.673938], [2.826581, 0.000285, 37.666199], [2.826581, 0.000285, 45.65846], [5.651237, 2.826285, 29.673938], [5.651237, 2.826285, 37.666199], [5.651237, 2.826285, 45.65846]]}, "structure_after_relaxing_A": {"symbols": ["O", "O", "O", "O", "O", "O", "O", "O", "O", "O", "O", "O", "O", "O", "O", "O", "O", "O", "O", "O", "O", "O", "O", "O", "O", "O", "O", "O", "O", "O", "O", "O", "O", "Nb", "Nb", "Nb", "Sb", "Sb", "Sb", "Sb", "Sb", "Nb", "Nb", "Nb", "K", "K", "K", "Ag", "Ag", "Ag", "K", "K", "Ag", "Ag", "Ag", "O", "O", "O", "O", "O", "O", "O", "O", "O", "O", "O", "O", "O", "O", "O", "O", "O", "O", "O", "O", "O", "O", "O", "O", "O", "O", "O", "O", "O", "O", "O", "O", "O", "O", "O", "O", "O", "O", "O", "Nb", "Nb", "Nb", "Nb", "Nb", "Nb", "Nb", "Nb", "Nb", "Nb", "Nb", "Nb", "Nb", "K", "K", "K", "K", "K", "K", "K", "K", "K", "K", "K", "K", "K"], "cell": [[5.652, 0.0, 0.0], [0.0, 5.652, 0.0], [-9.1e-05, -2.2e-05, 47.656525]], "positions": [[1.446964, 1.411004, 47.638948], [1.412031, 1.416965, 7.88367], [1.410139, 1.416036, 15.769219], [4.239997, 1.417064, 7.88458], [4.239695, 1.41633, 15.769021], [1.446871, 4.240853, 47.639191], [1.411938, 4.23492, 7.883913], [1.410046, 4.235833, 15.769462], [4.239904, 4.235019, 7.884822], [4.239602, 4.235737, 15.769263], [0.010591, 0.000197, 1.973168], [0.000504, 0.000189, 9.856648], [-0.004223, 0.000181, 17.750125], [2.85504, 2.825856, 1.971118], [2.825178, 2.825848, 9.853968], [2.82427, 2.82584, 17.735093], [1.41068, 1.417707, 3.937117], [1.409124, 1.413782, 11.826949], [1.409074, 1.413166, 19.720491], [4.243038, 1.413707, 3.941245], [4.24317, 1.414157, 11.826031], [4.241528, 1.417778, 19.724597], [1.410287, 4.23391, 3.936875], [1.408731, 4.237819, 11.826707], [1.408681, 4.238419, 19.720249], [4.242645, 4.23866, 3.941004], [4.242777, 4.238194, 11.82579], [4.241135, 4.234557, 19.724356], [5.65514, 5.651794, 5.907941], [5.651397, 5.651786, 13.796091], [2.827704, 2.826136, 5.922124], [2.826723, 2.826128, 13.798771], [2.798435, 2.82612, 21.693434], [-0.124493, 0.0, -0.014318], [5.651967, 5.651992, 7.884246], [5.650174, 5.651984, 15.77072], [2.825967, 2.825992, 7.884246], [2.824562, 2.825984, 15.769214], [5.65283, 5.651996, 3.937396], [5.651951, 5.651988, 11.826369], [5.651256, 5.65198, 19.722804], [2.824626, 2.825996, 3.947374], [2.825951, 2.825988, 11.826369], [2.827761, 2.82598, 19.71583], [2.799944, 2.6e-05, 1.968678], [2.825942, 1.8e-05, 9.855292], [2.82339, 1e-05, 17.743596], [5.591328, 2.82606, 1.993109], [5.651889, 2.826052, 9.855277], [5.652054, 2.826044, 17.737177], [2.827745, 5.651966, 5.914111], [2.825959, 5.651958, 13.797446], [-0.000548, 2.825932, 5.920221], [1.2e-05, 2.825924, 13.797461], [0.06171, 2.825916, 21.671167], [1.381136, 1.415353, 23.679808], [1.413018, 1.41291, 31.671783], [1.450283, 1.410612, 39.664154], [4.204639, 1.410272, 23.685921], [4.239018, 1.413046, 31.672223], [4.278341, 1.41336, 39.664203], [4.269683, 1.415531, -0.012644], [1.380918, 4.236467, 23.679808], [1.4128, 4.23891, 31.671783], [1.450065, 4.241208, 39.664154], [4.204421, 4.24182, 23.685921], [4.2388, 4.239046, 31.672223], [4.278123, 4.238732, 39.664203], [4.269465, 4.236605, -0.012644], [5.660312, 5.651631, 25.665852], [5.651401, 5.651631, 33.670068], [5.652437, 5.651631, 41.664451], [2.829962, 2.825631, 25.680799], [2.826417, 2.825631, 33.670068], [2.824992, 2.825631, 41.657366], [1.452847, 1.411886, 27.675389], [1.413018, 1.41291, 35.668353], [1.372411, 1.413681, 43.65871], [4.280916, 1.412065, 27.672439], [4.239018, 1.413046, 35.667913], [4.200183, 1.41074, 43.656594], [1.452629, 4.239934, 27.675389], [1.4128, 4.23891, 35.668353], [1.372193, 4.238139, 43.65871], [4.280698, 4.240027, 27.672439], [4.2388, 4.239046, 35.667913], [4.199965, 4.241352, 43.656594], [-0.010544, 0.000325, 21.69102], [0.012832, 0.000325, 29.672047], [0.000417, 0.000325, 37.666199], [-0.006235, 0.000325, 45.663369], [2.841318, 2.826325, 29.674956], [2.825401, 2.826325, 37.666199], [2.823786, 2.826325, 45.645625], [5.77606, 5.651978, 23.678187], [5.651909, 5.651978, 31.672003], [5.538041, 5.651978, 39.658767], [2.95521, 2.825978, 23.674809], [2.825909, 2.825978, 31.672003], [2.710414, 2.825978, 39.670284], [2.697039, 2.826, -0.002195], [5.537537, 5.651978, 27.676199], [5.651909, 5.651978, 35.668133], [5.764029, 5.651978, 43.648253], [2.710128, 2.825978, 27.670032], [2.825909, 2.825978, 35.668133], [2.939279, 2.825978, 43.667241], [2.829947, 5.651671, 25.677526], [2.825237, 5.651671, 33.670068], [2.826451, 5.651671, 41.660273], [0.007079, 2.825671, 25.66871], [0.000581, 2.825671, 33.670068], [-0.001503, 2.825671, 41.660918], [2.852439, 0.000285, 21.695568], [2.801748, 0.000285, 29.682794], [2.826581, 0.000285, 37.666199], [2.821658, 0.000285, 45.651341], [5.627713, 2.826285, 29.682201], [5.651237, 2.826285, 37.666199], [5.645947, 2.826285, 45.660116]]}}, "run_times": ["r²SCAN relaxation of a strained layer in the DFT code, 4 runs (20 atoms): 16 to 109 s each on 16 vCPUs (AMD EPYC, Intel Xeon).", "r²SCAN bands and permittivity of a strained layer in the DFT code, 2 runs (20 atoms): 78 to 154 s each on 16 vCPUs (Intel Xeon).", "r²SCAN, HSE06, dielectric-dependent hybrid and spin–orbit levels of a strained layer in the DFT code, 2 runs (20 atoms): 92 to 389 s each on 16 vCPUs (AMD EPYC, Intel Xeon).", "r²SCAN relaxation of the superlattice (120 atoms): 375 s on 16 vCPUs (AMD EPYC)."]}